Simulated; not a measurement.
{"title": "A matched pair for the selective deposition of SiO₂: SiH₂(NEt₂)₂, with aniline as the inhibitor, on Cu(111) and on SiOCH", "precursor": "SiH₂(NEt₂)₂ [bis(diethylamino)silane]", "inhibitor": "aniline", "co-reactant": "H₂O [water]", "series": ["Selective deposition: each precursor, after aniline, on two surfaces. The first is bare Cu(111), and the second is methylated amorphous SiO₂ (a model of SiOCH), with 2.8 Si–CH₃ and 1.4 OH per nm²"], "method": "Plane-wave PAW DFT, on periodic slabs. Learned potentials quenched any glass and proposed the poses and paths, and r²SCAN+rVV10 refined the lowest, so it gives the structures, bond lengths and charges. The other functionals' energies are single points on those structures, with hybrids only where the slab has a gap. A lower pose or path may exist, and only a few sorts of first reaction were searched. On a layer those were up to three sorts at what is left of the surface, and one attack on the inhibitor.", "known_errors": "Such calculations failed our test of whether they predict a measured selectivity. A kinetic rule, which we fixed beforehand, turned their energies into a call of growth on one surface, on the other, or with no selectivity. It was right for 22 of 50 published cases (44%), where always saying “no selectivity” is right for 25. Of the 25 selective cases it got 6 and had 3 backwards, and it called 9 of the other 25 selective. Where all the functionals agreed it was right for 19 of 38. On 24 further cases it got 11, as does that same guess. This tests the slabs, the energies and that rule together, and says nothing of any one energy's accuracy. The simpler comparisons of rates that are given here weren't tested themselves, and neither they nor the methods' agreement should be read as a forecast of whether or where a film grows. Each surface is one small, ideal patch, which is taken to stay as it is. A rate is that of the most reactive site that was found, however scarce, so a face with few such sites can seem as reactive as one with many. Steps, grain boundaries, dirt, later reactions, the precursor's decomposition in the gas and the growth of nuclei are left out, so a ratio of first steps' rates isn't a film's selectivity. This method's transition states missed our check against measurements: r²SCAN+rVV10 put 18 of 19, mostly of small molecules on silicon and metals, lower against the gas than experiments do, and was off by 0.38 eV on average (76% of their mean size, or 3.7 decades in a rate at 250 °C), and rev-vdW-DF2 by 0.30 eV (59%). A second check judged r²SCAN+rVV10's mean errors by pass marks that we fixed beforehand. Its measurements are mostly of small molecules, and its desorptions mostly of weakly bound ones, near 200 K. The 55 free-energy barriers to desorption from metals were 22% off, mostly too high, which passes, but is no better than guessing one value for all (rev-vdW-DF2 was 30% off, mostly too low, and misses). Without Au and Ag r²SCAN+rVV10's error is 32%, which would miss. The 31 on bare oxides and graphite were 18% off, which passes (rev-vdW-DF2 was 29% off, and misses). The 20 prefactors of desorption were 1.5 decades off, mostly too high, which only just passes, but is no better than guessing one value for all. The 16 free-energy barriers to a first reaction on metals were 26% off, mostly too low, which misses (rev-vdW-DF2 was 26% off, mostly too low, and misses). The 14 free-energy barriers to a layer's decomposition on metals were 51% off, mostly too high, which misses, and is no better than guessing one value for all (rev-vdW-DF2 was 50% off, and misses). The worst was four times too high, in a perfect layer that left its fragments no free site, and 3 more layers gave no value. The 10 chances that a precursor reacts at a collision were 4.2 decades off, too high in 8, which misses, and is no better than guessing one value for all (rev-vdW-DF2 was 4.0 decades off, too high in 8, and misses). About half of those references are our estimates from the dose that saturates a face, whereas the calculation is for its best site. The 12 chances that H₂ or CH₄ reacts at a collision with a metal were 1.6 decades off, too high in 12, which passes (rev-vdW-DF2 was 1.0 decades off, too high in 10, and passes). The 43 full layers' densities were 27% off, which misses. On metals the outcome was right for 42 of 43 molecules that react on heating, and 18 of 27 that leave whole, which misses. Another 5 of its slowest cases hadn't ended. No rate was checked for a precursor of Mo, Ru or Hf, on a native oxide, or for any precursor on a layer. The SiOCH slab may not be in its lowest form. ", "definitions": "Energies are electronic ones, in eV, with no zero-point term. A binding energy, a top and a reaction energy count from the surface and the molecule apart, and are negative where they lie lower. A reaction's top is its highest saddle, or what stands in for one, and its products may lie higher still. Its barrier is that top above the whole molecule's bound state, as it's given. No barrier was searched between that state and the gas or a path's start, so the desorption barrier is taken as the binding's size. A reaction's values are those of the site where its path was followed, and its product may lie lower at another. A table of the fastest reaction's rates takes each method's own fastest at each temperature. But on a layer each reaction's way in from the gas was followed too, and gives the top where it's the harder step. A layer's loss counts from the intact layer, with any co-reactant apart. It's that of one of the better-held molecules, so a weaker one may go sooner, and the last ones later. A method that has no value for it is given r²SCAN+rVV10's in the fates. Those and the uptakes are a freshly dosed layer's, before any co-reactant. A star marks what is bound to the surface, and ·H a molecule or ligand that has taken up a hydrogen.", "rates": {"about": "Rates are by transition-state theory, from each named method's energies on r²SCAN+rVV10's structures, with a value for each temperature. The spread is the range of the methods' logarithms. rev-vdW-DF2 and optB88-vdW are close kin, so their agreement shows little. Gases are ideal, with their translation, rigid rotation, symmetry number and spin. Calculated vibrations are r²SCAN+rVV10's harmonic ones, of the whole molecule and of the surface's light atoms that it engages. A small imaginary one counts as real, and any under 50 cm⁻¹ is raised to that. Estimated vibrations come from a rule of ours, which turns a gas's rigid motions into soft vibrations and is fitted to calculated ones, so their prefactors are only typical ones. On 919 calculated states, most of them outside that fit, it misses the free energy's thermal part by 12% on average (about 13-fold in a rate at 280 °C), and by far more with bulky ligands, so it's shifted to match a like calculated state where there is one. For a bulky precursor that is bonded or reacting on an insulator's layer, that shift instead comes from fits of ours to how tightly its structure is held, made on about 4,000 calculated states. With each face left out in turn, they miss those states' thermal part by 5% on average (about threefold in a rate at 250 °C). They're less sure in the most crowded states, and at a top that is no saddle. On a conductor's layer the same fits are used, and are less sure, since they were made on insulators. They're corrected there by half of their mean miss on the clean face, for that precursor or else for others. Every site is taken to cover 0.2 nm², to match the calculated one, to ignore its neighbours and to trap each molecule that strikes it while it's empty. Desorption follows from that by detailed balance. “At once” marks a constant over kT/h, about 10¹³ s⁻¹, where this theory fails and no spread is given. A reaction's rate is how fast an unreacted site is converted for good, if that were its only reaction. A product can fall back until its by-product leaves, or until a further step uses it up, which is assumed to take a second. Only the time that a site spends unreacted is counted, so a rate can exceed that step's. A layer's group that leaves as a molecule counts as lost only once it's in the gas. An H atom that splits off an arriving molecule on a metal is assumed not to return. The rate includes the wait for a molecule, so it can't exceed the collisions, and methods that all reach that limit may still differ on the barrier. Tunnelling, other conformers and a weakly bound molecule's free gliding are left out, so the spread isn't the whole error. These are single steps on an ideal face, and not rates of growth.", "celsius": [150, 250, 350], "pressures_Pa": {"precursor": 10, "inhibitor": 100, "co-reactant": 100}}, "surfaces": {"Cu(111)": {"is": "bare Cu(111)", "work_function_eV": {"r²SCAN+rVV10": 4.94}}, "SiOCH": {"is": "methylated amorphous SiO₂ (a model of SiOCH), with 2.8 Si–CH₃ and 1.4 OH per nm²", "note": "This is one patch of 1.5 nm² of one glass, whose sites differ from each other and from other patches'. It has strained small rings, and hollows about 5 Å deep. Its methyls are all on top, where a real low-k film also has them inside, and often pores.", "slab's_band_edges_from_the_vacuum_eV": {"r²SCAN+rVV10": {"highest_filled": -7.73, "lowest_empty": -1.43}, "HSE06-D3(BJ)": {"highest_filled": -8.57, "lowest_empty": -1.24}}}}, "precursor_on_the_clean_surfaces": {"Cu(111)": {"whole_molecule": {"held_by": "2 bonds between its Si and the face's Cu, 2 bonds between its H and the face's Cu and 1 bond between its N and the face's Cu", "shortest_distances_Å": {"its Si to the face's Cu": 2.33, "its H to the face's Cu": 1.62, "its N to the face's Cu": 2.26}, "its_most_stretched_bond": "Si–H, by 11%", "bader_charge_of_the_bound_molecule_e": -0.02, "binding_energy_eV": {"r²SCAN+rVV10": -1.79, "rev-vdW-DF2": -1.2, "optB88-vdW": -1.2, "spread": "0.59 eV (33%)"}, "vibrations": "calculated", "desorption": {"log10_prefactor_per_second_at_250_C": 20.0, "log10_rate_constant_per_second": {"r²SCAN+rVV10": [-1.1, 3.0, 5.7], "rev-vdW-DF2": [6.0, 8.7, 10.5], "optB88-vdW": [6.0, 8.7, 10.5], "spread": [7.1, 5.7, 4.8]}}}, "fastest_reaction_by_r²SCAN+rVV10_at_250_C": {"equation": "SiH₂(NEt₂)₂ → SiH(NEt₂)₂* + H*", "doubts": ["Some of these results are doubtful; see the notes after them."], "sort": "scission of its Si–H bond", "lengths_at_its_top_Å": {"Si–H, parting": 1.99}, "bader_charge_of_the_gas's_atoms_at_its_end_e": -0.23, "reaction_energy_eV": {"r²SCAN+rVV10": -2.11, "rev-vdW-DF2": -1.47, "optB88-vdW": -1.47, "spread": "0.64 eV (30%)"}, "vibrations": "calculated", "log10_prefactor_per_second_at_250_C": 13.4, "notes_on_the_results": {"doubts": ["By r²SCAN+rVV10 at 250 °C its H could return within a second, so its rate holds only if that H is carried off.", "Its reaction energy is that of a lower form of the product, to which no way was calculated."]}}, "other_reactions": [{"equation": "SiH₂(NEt₂)₂ → C₈H₂₁N₂Si* + H*, by C–H scission", "r²SCAN+rVV10": {"reaction_energy_eV": -0.99}}]}, "SiOCH": {"cell": "1.45 nm², 109 atoms before the gas, 1×1 k-points and 540 eV", "whole_molecule": {"held_by": "1 hydrogen bond between its N and the face's H", "shortest_distances_Å": {"its N to the face's H": 1.67}, "its_most_stretched_bond": "Si–N, by 3%", "bader_charge_of_the_bound_molecule_e": 0.08, "binding_energy_eV": {"r²SCAN+rVV10": -1.03, "rev-vdW-DF2": -0.96, "optB88-vdW": -1.29, "HSE06-D3(BJ)": -1.1, "ωB97M-V": -1.06, "spread": "0.33 eV (32%)"}, "vibrations": "calculated", "desorption": {"log10_prefactor_per_second_at_250_C": 19.5, "log10_rate_constant_per_second": {"r²SCAN+rVV10": [8.4, 10.5, 12.0], "rev-vdW-DF2": [9.3, 11.3, 12.6], "optB88-vdW": [5.3, 8.0, 9.9], "HSE06-D3(BJ)": [7.7, 9.9, 11.5], "ωB97M-V": [8.0, 10.3, 11.7], "spread": [4.0, 3.3, 2.7]}}}, "fastest_reaction_by_r²SCAN+rVV10_at_250_C": {"equation": "O–H* + SiH₂(NEt₂)₂ → O–SiH₂(NEt₂)* + HNEt₂", "sort": "exchange of its NEt₂ with the face's O–H", "lengths_at_its_top_Å": {"O–H, parting": 1.55, "H–N, forming": 1.07, "Si–O, forming": 2.54}, "reaction_energy_with_the_by_product_in_the_gas_eV": {"r²SCAN+rVV10": -0.96, "rev-vdW-DF2": -0.87, "optB88-vdW": -1.03, "HSE06-D3(BJ)": -1.03, "ωB97M-V": -1.0, "spread": "0.16 eV (17%)"}, "desorption_barrier_of_the_by_product_eV": {"r²SCAN+rVV10": 0.31, "rev-vdW-DF2": 0.23, "optB88-vdW": 0.43, "HSE06-D3(BJ)": 0.29, "ωB97M-V": 0.35, "spread": "0.20 eV (65%)"}, "vibrations": "calculated", "log10_prefactor_per_second_at_250_C": 12.0}, "other_reactions": [{"equation": "O–H* + SiH₂(NEt₂)₂ → O–SiH(NEt₂)₂* + H₂", "r²SCAN+rVV10": {"reaction_energy_with_the_by_product_in_the_gas_eV": -1.82}}]}}, "inhibitor_on_the_clean_surfaces": {"Cu(111)": {"cell": "0.88 nm², 64 atoms before the gas, 4×4 k-points and 510 eV", "whole_molecule": {"held_by": "1 bond between its N and the face's Cu", "shortest_distances_Å": {"its N to the face's Cu": 2.21}, "bader_charge_of_the_bound_molecule_e": 0.06, "binding_energy_eV": {"r²SCAN+rVV10": -1.18, "rev-vdW-DF2": -0.86, "optB88-vdW": -0.96, "spread": "0.32 eV (27%)"}, "vibrations": "calculated", "desorption": {"log10_prefactor_per_second_at_250_C": 17.2, "log10_rate_constant_per_second": {"r²SCAN+rVV10": [4.3, 6.8, 8.4], "rev-vdW-DF2": [8.1, 9.8, 11.0], "optB88-vdW": [6.9, 8.9, 10.2], "spread": [3.8, 3.0, 2.6]}}}, "fastest_reaction_by_r²SCAN+rVV10_at_250_C": {"equation": "aniline → NHPh* + H*, by N–H scission", "doubts": ["Some of these results are doubtful; see the notes after them."], "sort": "scission of its N–H bond", "lengths_at_its_top_Å": {"N–H, parting": 1.62}, "bader_charge_of_the_gas's_atoms_at_its_end_e": -0.78, "vibrations": "calculated", "log10_prefactor_per_second_at_250_C": 12.5, "notes_on_the_results": {"doubts": ["By r²SCAN+rVV10 at 250 °C its H could return within a second, so its rate holds only if that H is carried off.", "Its reaction energy is that of a lower form of the product, to which no way was calculated."]}}, "other_reactions": [{"equation": "aniline → C₆H₆N* + H*, by C–H scission"}]}, "SiOCH": {"cell": "1.45 nm², 109 atoms before the gas, 1×1 k-points and 540 eV", "whole_molecule": {"held_by": "1 hydrogen bond between its N and the face's H and 1 hydrogen bond between its H and the face's O", "shortest_distances_Å": {"its N to the face's H": 1.87, "its H to the face's O": 2.24}, "bader_charge_of_the_bound_molecule_e": 0.06, "binding_energy_eV": {"r²SCAN+rVV10": -0.93, "rev-vdW-DF2": -0.91, "optB88-vdW": -1.13, "HSE06-D3(BJ)": -1.05, "ωB97M-V": -0.98, "spread": "0.22 eV (24%)"}, "vibrations": "calculated", "desorption": {"log10_prefactor_per_second_at_250_C": 17.6, "log10_rate_constant_per_second": {"r²SCAN+rVV10": [7.8, 9.7, 10.9], "rev-vdW-DF2": [8.1, 9.9, 11.1], "optB88-vdW": [5.4, 7.8, 9.3], "HSE06-D3(BJ)": [6.3, 8.5, 9.9], "ωB97M-V": [7.2, 9.2, 10.5], "spread": [2.7, 2.1, 1.8]}}}, "fastest_reaction_by_r²SCAN+rVV10_at_250_C": {"equation": "aniline → NHPh* + H*, by N–H scission, opening one of the face's Si–O bonds", "doubts": ["Some of these results are doubtful; see the notes after them."], "sort": "scission of its N–H bond", "lengths_at_its_top_Å": {"N–H, parting": 1.48, "O–Si, parting": 1.95, "H–O, forming": 1.08, "N–Si, forming": 1.84}, "bader_charge_of_the_gas's_atoms_at_its_end_e": -0.11, "vibrations": "calculated", "log10_prefactor_per_second_at_250_C": 12.2, "notes_on_the_results": {"doubts": ["By r²SCAN+rVV10 at 250 °C its product mostly falls back, so its rate rests on the assumed further step, and would be higher if that is quicker."]}}, "other_reactions": [{"equation": "OH* + aniline → NHPh* + H₂O", "r²SCAN+rVV10": {"reaction_energy_with_the_by_product_in_the_gas_eV": 0.24}}]}}, "inhibitor_layers": {"Cu(111)": {"form": "a layer of C₆H₆N from aniline, held by N–Cu bonds (aniline → C₆H₆N* + ½ H₂)", "height_Å": 6.4, "bonds_to_the_face": {"N–Cu": {"for_each_molecule": 2.0, "mean_Å": 2.04}}, "share_of_the_face_hidden_from_above": 1.0, "widest_opening_from_above_Å": 0.1, "widest_opening_with_one_missing_Å": 1.8, "energy_of_adding_the_first_eV": {"r²SCAN+rVV10": -0.46, "rev-vdW-DF2": -0.1, "optB88-vdW": -0.18, "spread": "0.36 eV (78%)"}, "loss_by_H₂O": {"equation": "C₆H₆N* + H₂O → aniline + OH*", "doubts": ["Some of these results are doubtful; see the notes after them."], "reaction_energy_with_the_by_product_in_the_gas_eV": {"r²SCAN+rVV10": 0.24, "rev-vdW-DF2": 0.18, "optB88-vdW": 0.34, "spread": "0.16 eV (67%)"}, "the_same_with_the_product_settled_to_a_lower_form_which_the_rates_do_not_use_eV": {"r²SCAN+rVV10": 0.1, "rev-vdW-DF2": 0.03, "optB88-vdW": 0.17, "spread": "0.14 eV (140%)"}, "vibrations": "calculated", "log10_rate_per_molecule_per_second": {"r²SCAN+rVV10": [0.7, 0.9, 1.0], "rev-vdW-DF2": [-0.9, -0.4, 0.0], "optB88-vdW": [-0.5, 0.0, 0.3], "spread": [1.6, 1.3, 1.0]}, "notes_on_the_results": {"doubts": ["The layer is crowded, in that its weakest molecule gains 0.6 eV less than a lone one in r²SCAN+rVV10. Any one molecule's loss can relieve that, so a fast loss may only thin the layer."]}}, "notes_on_the_results": {"doubts": ["At 200 °C, with the inhibitor at 100 Pa and what it gives off at 0.1 Pa, this layer's free energy is about 1.2 eV a cell above that of the clean face, by r²SCAN+rVV10 and a lone molecule's thermal terms. So it would fill only with more of the inhibitor, or less of that gas."]}}, "SiOCH": {"form": "a layer of C₆H₆N and H from aniline, held by N–Si bonds, in which each molecule has opened one of the face's own bonds (aniline → C₆H₆N* + H*)", "doubts": ["Some of these results are doubtful; see the notes after them."], "height_Å": 5.3, "bonds_to_the_face": {"N–Si": {"for_each_molecule": 1.0, "mean_Å": 1.73}}, "hydrogen_bonds": {"the face's O–H to its N": {"for_each_molecule": 0.2, "mean_Å": 1.81}}, "share_of_the_face_hidden_from_above": 0.88, "widest_opening_from_above_Å": 2.2, "widest_opening_with_one_missing_Å": 3.1, "face's_protons_left_in_the_cell": {"O–H": 8}, "energy_of_adding_the_first_eV": {"r²SCAN+rVV10": -0.95, "rev-vdW-DF2": -0.88, "optB88-vdW": -1.04, "HSE06-D3(BJ)": -1.04, "ωB97M-V": -0.98, "spread": "0.16 eV (17%)"}, "notes_on_the_results": {"doubts": ["By r²SCAN+rVV10 this form wouldn't be taken up in 100 s at 100 Pa and then stay for a second, between 100 and 300 °C, so the layer may not form.", "Its first molecule's energy is -0.95 eV in r²SCAN+rVV10, where the separate calculation of its reactions on the clean face gave -0.54, at another site or in another pose or cell.", "The layer with a hole lies 0.5 eV above the best packing of as many molecules, and one of its face's atoms is 3.3 Å from its place on the clean face. So the hole may be more reactive than a site that was never filled."]}}}, "precursor_on_a_full_layer": {"Cu(111)": {"note": "These take the layer as given, though r²SCAN+rVV10 doesn't show it to stay at 350 °C.", "not_searched": ["The products of scission of its Si–H bond didn't keep their bonds as DFT relaxed them."], "whole_molecule": {"held_by": "no bond or hydrogen bond, going by distances", "shortest_distances_Å": {"its H to an inhibitor's H": 2.18}, "height_of_its_Si_above_the_undisturbed_layer's_highest_heavy_atom_Å": 3.9, "bader_charge_of_the_bound_molecule_e": 0.0, "binding_energy_eV": {"r²SCAN+rVV10": -0.53, "rev-vdW-DF2": -0.5, "optB88-vdW": -0.76, "spread": "0.26 eV (49%)"}, "vibrations": "estimated", "desorption": {"log10_rate_constant_per_second": {"r²SCAN+rVV10": ["at once", "at once", "at once"], "rev-vdW-DF2": ["at once", "at once", "at once"], "optB88-vdW": [11.1, 12.6, "at once"]}}}, "other_reactions": [{"equation": "[C₆H₆N]* + SiH₂(NEt₂)₂ → NEt₂* + [C₆H₆N]SiH₂(NEt₂), where the inhibitor's group is in square brackets", "doubts": ["Its way in between the inhibitors wasn't followed all the way from the gas, and may have a higher point.", "Some of these results are doubtful; see the notes after them."], "notes_on_the_results": {"doubts": ["Its saddle wasn't followed down to the reactants and the products.", "The surface without what leaves was built afresh from the undisturbed layer, which gave a lower form than the search's own. No path to that form was searched.", "The search drew one of the face's own Cu atoms 6.6 Å up, and the energies include that. No barrier to that was calculated.", "The search drew one of the face's own Cu atoms 7.4 Å up in the products, and the energies include that. No barrier to that was calculated."]}}]}, "SiOCH": "It wasn't calculated, since this layer isn't shown to stay at any of these temperatures, by any of the methods."}, "precursor_on_a_layer_with_one_molecule_missing": {"Cu(111)": {"note": "These take the layer as given, though r²SCAN+rVV10 doesn't show it to stay at 350 °C.", "not_searched": ["The products of scission of its Si–H bond didn't keep their bonds as DFT relaxed them."], "whole_molecule": {"held_by": "no bond or hydrogen bond, going by distances", "shortest_distances_Å": {"its Si to an inhibitor's H": 2.89}, "height_of_its_Si_above_the_undisturbed_layer's_highest_heavy_atom_Å": 2.3, "bader_charge_of_the_bound_molecule_e": 0.01, "binding_energy_eV": {"r²SCAN+rVV10": -0.58, "rev-vdW-DF2": -0.54, "optB88-vdW": -0.8, "spread": "0.26 eV (45%)"}, "vibrations": "estimated", "desorption": {"log10_rate_constant_per_second": {"r²SCAN+rVV10": ["at once", "at once", "at once"], "rev-vdW-DF2": ["at once", "at once", "at once"], "optB88-vdW": [10.7, 12.3, "at once"]}}}, "fastest_reaction_by_r²SCAN+rVV10_at_250_C": {"equation": "SiH₂(NEt₂)₂ → C₈H₂₁N₂Si* + H*, by C–H scission", "doubts": ["Some of these results are doubtful; see the notes after them."], "sort": "scission of one of its C–H bonds", "lengths_at_its_top_Å": {"C–H, parting": 1.81}, "reaction_energy_eV": {"r²SCAN+rVV10": 1.11, "rev-vdW-DF2": 1.5, "optB88-vdW": 1.23, "spread": "0.39 eV (35%)"}, "vibrations": "estimated", "log10_prefactor_per_second_at_250_C": 10.1, "notes_on_the_results": {"doubts": ["By r²SCAN+rVV10 at 250 °C its H could return within a second, so its rate holds only if that H is carried off."]}}, "other_reactions": [{"equation": "[C₆H₅N]H* + SiH₂(NEt₂)₂ → [C₆H₅N]SiH₂(NEt₂)* + HNEt₂, where the inhibitor's group is in square brackets", "doubts": ["Its way in between the inhibitors wasn't followed all the way from the gas, and may have a higher point."], "r²SCAN+rVV10": {"reaction_energy_with_the_by_product_in_the_gas_eV": 1.34}}]}, "SiOCH": "It wasn't calculated, since this layer isn't shown to stay at any of these temperatures, by any of the methods."}, "comparison": {"about": "These are calculated steps on ideal slabs, and no forecast of whether or where a film grows, even where the methods agree. A rule that we built on such steps called 22 of 50 published cases of selective deposition rightly (44%), where always saying “no selectivity” gets 25. What follows comes from the same states as the rates above. The precursor's uptake is how often an empty site gains it for at least a second. Where the bound molecule stays that long, every collision is assumed to count, less any that a calculated saddle before that state turns back. Otherwise it's the collisions times the chance of its likeliest reaction that leaves its central atom there. It has a range where a product can fall back or carry that atom off, or where the whole molecule, if it ignored its neighbours, would fill most sites but leaves within a second, as the further step that uses that state up takes a second or no time. Where r²SCAN+rVV10 has a by-product leave within that second, its calculated exit is the further step, and gives no range. By our own criterion the inhibitor stays where a lone molecule takes the layer's form within 100 s at 100 Pa, and then can't return to the gas within a second. A form that loses an H to a metal, or an acidic one to a bare metallic nitride's N or a metal's adsorbed O (whose hop to the metal is assumed), stays instead unless it's over 0.2 eV uphill in free energy, with that H adsorbed or gone as H₂ at 0.1 Pa, and always where we lack the H's energy. The layer is then taken to be complete, unless heat removes one of its molecules, or takes one over the top of a scission on a metal (other than a β hydrogen's), within a second, which may only thin it, and the precursor then has no rate. Nor has it where a form that wouldn't last crosses such a top, or loses one of two fragments other than H, sooner than it returns to the gas. Otherwise, where no form stays the surface is taken to be clean, though a few molecules may still break there, and where only another form does, whose layer wasn't calculated, the precursor has no rate. A layer is full by our own cut-off on what a further molecule gains, and a missing molecule's site is as it was before the inhibitor came. Further bonds, cross-links and reactions of a molecule's leftover ligands are left out, and only a few sorts of loss were searched. A form that has given off a by-product is assumed not to return, though on a hydroxylated oxide it might, by taking a neighbouring OH's proton.", "the_inhibitor's_fate": {"Cu(111)": {"note": "These leave out its decomposition, which has no calculated rate.", "r²SCAN+rVV10": ["stays but may not fill its layer", "stays only if its by-product can't return", "doesn't stay"], "rev-vdW-DF2": ["doesn't stay", "doesn't stay", "doesn't stay"], "optB88-vdW": ["doesn't stay", "doesn't stay", "doesn't stay"]}, "SiOCH": {"r²SCAN+rVV10": ["doesn't stay by the paths that were found", "doesn't stay by the paths that were found", "doesn't stay"], "rev-vdW-DF2": ["doesn't stay by the paths that were found", "doesn't stay by the paths that were found", "doesn't stay"], "optB88-vdW": ["doesn't stay by the paths that were found", "doesn't stay by the paths that were found", "doesn't stay"], "HSE06-D3(BJ)": ["doesn't stay by the paths that were found", "doesn't stay by the paths that were found", "doesn't stay"], "ωB97M-V": ["doesn't stay by the paths that were found", "doesn't stay by the paths that were found", "doesn't stay"]}}, "log10_of_the_precursor's_uptake_on_Cu(111)_over_that_on_SiOCH": {"without the inhibitor": {"r²SCAN+rVV10": [2.1, 3.2, 3.9], "rev-vdW-DF2": [2.6, 3.5, 4.2], "optB88-vdW": [0.0, 0.5, 1.5], "spread": [2.6, 3.0, 2.7]}}, "at_250_C": {"the inhibitor": "By r²SCAN+rVV10, on Cu(111) the inhibitor stays only if its by-product can't return, and on SiOCH it doesn't stay by the paths that were found. On Cu(111) the layer's form lasts only if the H that it loses is carried off. On Cu(111) H₂O removes a better-held molecule of the layer in about 10^-1 s (C₆H₆N* + H₂O → aniline + OH*, +0.2 eV), which may only thin it, as it's crowded. What that leaves can differ from the calculated gap. On Cu(111) the full layer's free energy is about 1.7 eV a cell above that of the clean face, with its by-product at 0.1 Pa, so it may not fill. On Cu(111) no rate is given for the layer's loss by heat. By rev-vdW-DF2 and optB88-vdW, on Cu(111) it doesn't stay.", "without the inhibitor": "By r²SCAN+rVV10, on Cu(111) the precursor is taken up by reacting (SiH₂(NEt₂)₂ → SiH(NEt₂)₂* + H*), at about 10^4 s⁻¹. On Cu(111) that holds only if the H that it loses doesn't return. On SiOCH the precursor is taken up by reacting (O–H* + SiH₂(NEt₂)₂ → O–SiH₂(NEt₂)* + HNEt₂), at about 10^1 s⁻¹. Its calculated uptake is at least tenfold faster on Cu(111) by r²SCAN+rVV10 and rev-vdW-DF2, but within tenfold on the two by optB88-vdW. It's over 1 s⁻¹ on both by all 3 methods."}}, "run_times": {"about": "Measured hours of all the calculations that this pair draws on, most of which other records share. A card is a GPU.", "programs": ["dft", "dft", "PET-MAD-S 1.6.0", "dft-python", "simple-dftd3 1.7"], "r²SCAN+rVV10": {"core_hours": 1671.81}, "rev-vdW-DF2": {"core_hours": 312.43}, "optB88-vdW": {"core_hours": 232.79}, "HSE06-D3(BJ)": {"core_hours": 26.75, "card_hours": 0.08}, "ωB97M-V": {"core_hours": 48.34, "card_hours": 0.16}, "searches, and other runs": {"core_hours": 701.53, "card_hours": 0.24}}}